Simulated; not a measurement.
{"property": "capture of carriers at a defect's level", "host": "polar orthorhombic HfO₂", "formula": "HfO2", "space_group": "Pca2_1", "defect": "Ti on a site of Hf", "symbol": "Ti_Hf", "level": "(+1/0)", "series": ["Capture at the levels of Ti_Hf in polar orthorhombic HfO₂", "Capture at the (+1/0) level of Ti_Hf in polar orthorhombic HfO₂, alone and with a neighbouring defect", "Capture at the (+1/0) level of defects on a site of Hf in polar orthorhombic HfO₂", "Capture at the (+1/0) level of Ti on a cation's site, in several hosts"], "method": "Every value is calculated by DFT, and not measured, in our plane-wave PAW DFT code. Each is under its method's name: the screened hybrid HSE06; DD-r²SCAN, which is r²SCAN with a share of 1/ε∞ = 0.212 of unscreened exact exchange; the middle-range hybrid HISS; or plain r²SCAN, whose gap is too narrow. The cell has 144 sites, on r²SCAN's lattice, with one mean-value k-point and smooth cutoffs centred on 510 eV (HSE06 and HISS) and 540 eV (DD-r²SCAN and r²SCAN). Each charge's start came from a search of many sites, shapes and spins in r²SCAN and HSE06, on an earlier build. HSE06 relaxed those starts. To find two states that a downhill path joins, one charge's structure is then given the other charge and relaxed. Each method relaxed both states at those spins, and followed each along the line through the minima, with closed shells kept unpolarised. Lower electronic states were searched for at both minima's structures, and not at the other points. The points take a looser SCF tolerance than the default, which moved a test's energy by under 0.2 meV. Where the carrier leaves its orbital on the defect, the difference of the two curves is extended as a straight line. Levels have Kumagai and Oba's correction (Phys. Rev. B 89, 195205), and count from that method's own band edges. The ions beyond the cell are added, as a second vibration that a point charge displaces, to the relaxation energies, Huang–Rhys factors, light, barriers and cross-sections. Cross-sections follow Alkauskas, Yan and Van de Walle (Phys. Rev. B 90, 075202), on each method's anharmonic curves. All take HSE06's electron–phonon coupling with the bands within 26 meV of the edge, uncorrected for the cell's charge, and a point charge's Sommerfeld factor at HSE06's harmonic mean mass. That analysis is by our own code. There is no spin–orbit coupling, dispersion term, vibrational entropy or narrowing of the gap by vibrations.", "lab_check": {"result": "This kind missed most of the marks that were set before it was compared with measurements. Only its levels passed. The figures are HSE06's, mostly for Si, Ge and GaN, and no gate oxide or silicon nitride was checked.", "levels": "Passed in HSE06 and DD-r²SCAN, and missed in the other two. 55 of 57 were found, and missed by 0.13 eV on average (10% of the gap), and by up to 0.67. DD-r²SCAN's missed by 0.13, HISS's by 0.18 and r²SCAN's by 0.28. Differences within a host missed by 0.14 eV, which is 90% of their mean size, though those over 0.2 eV had the right sign in 93% of pairs. The only three in oxides (Ga₂O₃ and ZnO) were all about 0.4 eV too shallow (34 to 71% of their depth). HSE06's gaps of GaN and AlN are 8% too narrow, and the other hybrids' 5 to 16% too wide. Oxides' gaps may be further off.", "relaxation_energies": "Missed. 20 were too large by 0.17 eV on average (53% of the measured mean), as an offset and not a factor, and the other hybrids' were larger still. In GaN about 0.07 eV of that comes from how the measured ones are defined. Changes within a host were good to 28%, and those over 0.1 eV had the right sign in 96% of pairs. Ten phonon energies were 37% too low, largely as they leave out the ions beyond the cell.", "light": "Missed. All 16 energies were too low, by 0.45 eV on average (17%; DD-r²SCAN's missed by 12% and HISS's by 11%) and by up to 1.3 in ZnO, though changes over 0.2 eV within a host all had the right sign. Ten widths in GaN were within 11% on average, but their order was unreliable.", "cross_sections": "Missed badly. 30 of 44 got a value. The 16 that release under three times their relaxation energy were off by a median factor of 10, and by up to 10⁵. The other 14 were off by a median factor of about 6,000, and by up to 10¹⁰ or more, nearly all too low, as were all 7 at attractive centres.", "barriers": "Missed. The cross-sections' own had a value for only 11, which missed by 0.02 eV on average, or as much as their size. Of the 16 classical barriers on the curves, 8 were under 0.1 eV, and the rest were 0.12 to 2.3 eV. So a high barrier or a small cross-section here doesn't show that the real capture is slow."}, "known_error": "A random sample, of 69 levels of 25 defects, was repeated in HSE06 in a cell about twice as large, at one k-point. In gaps over 2 eV the levels moved by 0.3% of the gap on average, the relaxation energies by 1.5% of their mean and the barriers by 5% of theirs. In narrower gaps those were 1.3%, 7% and 27%, the last mostly in a few cases. Cross-sections typically moved under twofold, but at worst by over 10⁵ (in Ge). By the later, fuller set of those repeats, about one in nine distances between the minima, and one in seven Huang–Rhys factors, moved by 10% or more. Searching 26 crossings in all coordinates changed their barriers by about 20% of their mean, and lowered 5 by over 0.1 eV. In a small cell, VASP's HSE06 repeated 172 sums of the two relaxation energies to 0.3% of their mean in the wider gaps, and to 0.5% in the narrower. In one more it ended in another electronic state, and was 55% higher. A barrier that rests on an extended curve is rough. Searching 61 defects again, with three times the random moves, found a lower state at 7 of their 183 stable charges (4%).", "definitions": "Q is the mass-weighted distance along the straight line from the higher charge's minimum (x = 0) to the lower's (x = 1). A charge's relaxation energy is its energy at the other's structure above its own minimum. Its phonon energy is from the cell's curvature along Q about that minimum, and its Huang–Rhys factor counts the phonons in its relaxation. A barrier on the curves is the least classical energy at which the two states meet, with the carrier at its band's edge. Tunnelling or a crossing off the line can make a real activation energy far lower, and a repulsive centre's field adds to it. Marcus's is (released − λ)²/4λ, for the mean relaxation energy λ, where the two are within twofold. A capture is inverted if it releases more than the final charge's relaxation energy. Light's energies are vertical ones, between the level and that band's edge. They're given where they lie in the gap and both charges keep the carrier on the defect, and don't show that it glows. A width is at half height, for a Gaussian. It takes one vibration along the line for all those in the cell, and so is narrower than they would give wherever soft and stiff ones both take part. A cross-section is for direct capture by many phonons alone, into one final structure, and is the coefficient over √(3kT/m), with the density-of-states mass. It leaves out capture through excited or hydrogen-like states, other vibrations, Auger capture and light, so a real one can be far larger. The carrier is taken to be in its band, though many oxides trap holes by themselves. A host's atom between the sites, with an empty site beside it, has sometimes just swung aside by about 1 Å, with its bonds whole. A small v is a vacancy.", "notes_with_values_in_HSE06_unless_they_name_another_method": ["Some of these results are doubtful; see the notes after them."], "band_gap_eV": {"HSE06": 6.09, "DD-r²SCAN": 6.88, "HISS": 6.97, "r²SCAN": 4.94}, "level_above_valence_band_eV": {"HSE06": 0.51, "DD-r²SCAN": 0.92, "HISS": 0.98, "r²SCAN": -0.1}, "distance_between_the_minima_u½Å": {"HSE06": 3.13, "DD-r²SCAN": 3.33, "HISS": 3.45, "r²SCAN": 2.56}, "longest_move_of_an_atom_Å": {"HSE06": 0.24, "DD-r²SCAN": 0.2, "HISS": 0.2, "r²SCAN": 0.19}, "part_of_each_relaxation_energy_from_ions_beyond_the_cell_eV": 0.29, "states": [{"charge": 1, "net_spin_μB": 1, "structure_in_HSE06": "One Ti lies on a 7-fold site of Hf, with 7 O at 1.89 to 2.26 Å.", "relaxation_is_a_rough_one_from_an_extended_curve_in": "HSE06, DD-r²SCAN and r²SCAN", "relaxation_energy_eV": {"HSE06": 1.09, "DD-r²SCAN": 1.23, "HISS": 1.37, "r²SCAN": 0.91}, "phonon_energy_meV": {"HSE06": 29, "DD-r²SCAN": 28, "HISS": 28, "r²SCAN": 25}, "Huang_Rhys_factor": {"HSE06": 31.0, "DD-r²SCAN": 37.0, "HISS": 41.0, "r²SCAN": 28.0}}, {"charge": 0, "net_spin_μB": 0, "structure_in_HSE06": "One Ti lies on a 7-fold site of Hf, with 7 O at 1.85 to 2.46 Å.", "relaxation_energy_eV": {"HSE06": 1.51, "DD-r²SCAN": 1.4, "HISS": 1.47, "r²SCAN": 1.09}, "phonon_energy_meV": {"HSE06": 33, "DD-r²SCAN": 30, "HISS": 30, "r²SCAN": 32}, "Huang_Rhys_factor": {"HSE06": 41.0, "DD-r²SCAN": 40.0, "HISS": 43.0, "r²SCAN": 28.0}}], "electron_capture": {"reaction": "Ti_Hf(+1) + e⁻ → Ti_Hf(0)", "centre": "attractive", "energy_released_eV": {"HSE06": 5.58, "DD-r²SCAN": 5.95, "HISS": 5.99, "r²SCAN": 5.04}, "barrier_on_the_curves_eV": {"DD-r²SCAN": "over 2.5", "HISS": "over 2.5", "r²SCAN": "over 2.5"}, "Marcus's_barrier_eV": {"HSE06": "over 2.5", "DD-r²SCAN": "over 2.5", "HISS": "over 2.5", "r²SCAN": "over 2.5"}, "emitted_light_eV": {"HSE06": 4.07, "DD-r²SCAN": 4.56, "HISS": 4.51, "r²SCAN": 3.94}, "its_width_at_0_K_eV": {"HSE06": 0.61, "DD-r²SCAN": 0.55, "HISS": 0.56, "r²SCAN": 0.56}, "doubts_on_the_cross_section": "In HSE06 the capture releases over three times its relaxation energy, where one vibration gives far too little, and other routes usually take over. An attractive centre often captures much faster through its hydrogen-like states.", "direct_multiphonon_cross_section_at_300_K_cm²": {"HSE06": "under 1e-24", "DD-r²SCAN": "under 1e-24", "HISS": "under 1e-24", "r²SCAN": "under 1e-24"}, "in_HSE06": {"coupling_eV_per_u½Å": 0.018, "coupling_taken_at": "Ti_Hf(+1)", "Sommerfeld_factor_at_300_K": 10.0}}, "hole_capture": {"reaction": "Ti_Hf(0) + h⁺ → Ti_Hf(+1)", "centre": "neutral", "energy_released_eV": {"HSE06": 0.51, "DD-r²SCAN": 0.92, "HISS": 0.98, "r²SCAN": -0.1}, "barrier_rests_on_an_extended_curve_in": "HSE06, DD-r²SCAN and r²SCAN", "barrier_on_the_curves_eV": {"DD-r²SCAN": 0.02, "HISS": 0.03}, "Marcus's_barrier_eV": {"HSE06": 0.12, "DD-r²SCAN": 0.03, "HISS": 0.03, "r²SCAN": 0.3}, "absorbed_light_that_frees_the_carrier_eV": {"HSE06": 2.02, "DD-r²SCAN": 2.32, "HISS": 2.45, "r²SCAN": 0.99}, "doubts_on_the_cross_section": "A value over 1.2e-14 cm² passes what s-wave scattering allows at 300 K, so it only shows that the capture is very fast.", "direct_multiphonon_cross_section_at_300_K_cm²": {"HSE06": 1.5e-15, "DD-r²SCAN": 2.5e-14, "HISS": 1.7e-14, "r²SCAN": 3.4e-19}, "its_range_among_the_hybrids_in_decades": 1.2, "in_HSE06": {"coupling_eV_per_u½Å": 0.038, "coupling_taken_at": "Ti_Hf(+1)", "Sommerfeld_factor_at_300_K": 1.0, "coefficient_at_300_K_cm³_per_s": 9.2e-09, "cross_section_cm²": {"150 K": 5.9e-16, "450 K": 2.4e-15}, "its_activation_energy_near_300_K_eV": 0.04}}, "agreement_between_methods": {"the_level_lies": {"in the gap's lower half": "HSE06, DD-r²SCAN and HISS", "outside the gap": "r²SCAN"}, "the_lower_barrier_on_the_curves_is": {"the hole's": "HSE06, DD-r²SCAN, HISS and r²SCAN"}, "the_electron's_capture_is": {"inverted": "HSE06, DD-r²SCAN, HISS and r²SCAN"}, "the_hole's_capture_is": {"not inverted": "HSE06, DD-r²SCAN, HISS and r²SCAN"}, "range_of_λ_among_the_hybrids_as_percent_of_its_mean": 9}, "atoms_in_HSE06": {"orbital_that_takes_the_carrier": "By Löwdin's projections at x = 0.5 and one k-point, which can make like atoms differ, it has 48% on O6 (mostly p) and 28% on O1 (mostly p), and 3% on the half of the atoms that is furthest from the defect.", "bonds_and_near_distances_that_change_most_Å_from_+1_to_0": ["O1–O6 2.28 → 2.61", "Hf2–O1 2.521 → 2.235", "O7–Ti1 2.256 → 2.458", "O5–Ti1 2.092 → 2.225", "O2–Ti1 1.935 → 2.059", "Hf1–O6 2.259 → 2.141", "O6–Ti1 2.130 → 2.017"], "columns": "atom | place at x = 0, in Å from the defect's middle | move to x = 1, in Å | moments at x = 0 and 1, in μB | Bader charges likewise", "nearest_atoms": ["Ti1 | 0.00 0.00 0.00 | -0.06 0.21 -0.03 | -0.03 0.00 | 2.44 2.44", "O1 | 0.61 1.60 -0.79 | 0.22 0.07 0.06 | 0.36 0.00 | -1.09 -1.29", "O2 | 1.32 -0.84 1.14 | 0.00 0.03 -0.03 | 0.00 0.00 | -1.33 -1.37", "O3 | -0.98 -1.16 -1.29 | 0.02 0.01 0.01 | 0.00 0.00 | -1.35 -1.36", "O4 | -0.50 1.07 1.69 | -0.02 0.04 -0.04 | 0.00 0.00 | -1.34 -1.32", "O5 | -1.22 -1.23 1.17 | -0.02 0.01 0.03 | 0.00 0.00 | -1.36 -1.37", "O6 | -1.62 1.16 -0.75 | -0.10 -0.05 0.01 | 0.55 0.00 | -1.00 -1.34", "O7 | 1.59 -0.88 -1.34 | 0.06 -0.04 -0.06 | 0.00 0.00 | -1.36 -1.36", "Hf1 | -2.27 0.11 -2.65 | 0.01 0.03 0.07 | 0.01 0.00 | 2.78 2.78", "Hf2 | 2.67 2.83 -0.02 | -0.03 -0.05 -0.03 | 0.01 0.00 | 2.77 2.78", "O8 | -4.28 1.79 -0.81 | -0.07 0.01 0.01 | 0.03 0.00 | -1.37 -1.39"]}, "curves_in_HSE06": {"columns": "x | Q in u½Å | the cell's energy in eV above its own minimum, of Ti_Hf(+1) | of Ti_Hf(0). Brackets mark a point that the curve leaves out, as one charge's electrons are changing their state there or before it, and a dash one that wasn't obtained.", "points": ["-1.48 | -4.62 | 2.625 | 7.720", "-1.12 | -3.50 | 1.422 | 5.622", "-0.76 | -2.38 | 0.621 | 3.833", "-0.39 | -1.23 | 0.158 | 2.382", "0.00 | 0.00 | 0.000 | 1.220", "0.25 | 0.78 | 0.057 | 0.686", "0.50 | 1.57 | 0.218 | 0.306", "0.75 | 2.35 | 0.457 | 0.077", "1.00 | 3.13 | (0.606) | 0.000", "1.34 | 4.19 | (0.736) | 0.146", "1.68 | 5.26 | (1.177) | 0.614", "2.01 | 6.30 | (1.956) | 1.422", "2.34 | 7.33 | (3.137) | 2.633"]}, "host_crystal": {"primitive_cell_Å": ["0.0000 5.0301 0.0000", "0.0000 0.0000 5.0588", "5.2461 0.0000 0.0000"], "supercell_matrix": [[-2, 1, -1], [1, -2, -1], [-1, -2, 1]], "nearest_image_Å": 12.4, "means_over_directions_in_r²SCAN": {"optical_permittivity": 4.71, "static_permittivity": 21.6, "mean_longitudinal_optical_phonon_meV": 81}, "masses_of_one_band_and_valley_in_HSE06": {"electron": {"density_of_states": 1.9, "harmonic_mean": 1.8}, "hole": {"density_of_states": 3.5, "harmonic_mean": 1.9}}}, "notes_on_the_results": {"notes_with_values_in_HSE06_unless_they_name_another_method": ["The search for starts, in HSE06 or r²SCAN, met a state well under its own lowest Ti_Hf(+1), at this charge or another, in which the host had rearranged further or another defect had formed. That state wasn't taken as a start.", "In r²SCAN the level lies outside the gap, so one of the two charges would give up its carrier to a band.", "With no defect, this host traps two holes in HSE06 as an O–O bond, and this level is little deeper than that, if at all. "]}, "run_times": ["HSE06 relaxation and search for lower electronic states in our DFT code, 3 runs (144 atoms): 27 to 33 s each on one H200.", "HSE06 in our DFT code: both charges' relaxations, the points of both curves, and the searches for lower electronic states (144 atoms): 302 s on one H100.", "HSE06 relaxation of the perfect supercell, and band edges in the primitive cell, in our DFT code (144 atoms): 20 s on one H200.", "HSE06 electron–phonon couplings with the band edges in our DFT code (144 atoms): 132 s on one H100.", "DD-r²SCAN in our DFT code: both charges' relaxations, the points of both curves, and the searches for lower electronic states (144 atoms): 343 s on one H100.", "DD-r²SCAN relaxation of the perfect supercell, and band edges in the primitive cell, in our DFT code (144 atoms): 23 s on one H200.", "HISS in our DFT code: both charges' relaxations, the points of both curves, and the searches for lower electronic states (144 atoms): 380 s on one H100.", "HISS relaxation of the perfect supercell, and band edges in the primitive cell, in our DFT code (144 atoms): 46 s on one H200.", "r²SCAN in our DFT code: both charges' relaxations, the points of both curves, and the searches for lower electronic states (144 atoms): 1,033 s on 32 vCPUs (AMD EPYC).", "r²SCAN relaxation of the perfect supercell, and band edges in the primitive cell, in our DFT code (144 atoms): 34 s on 32 vCPUs (AMD EPYC)."]}